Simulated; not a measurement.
{"series": "The ions of RhOₙ, in the gas", "what_changes": "the number of O ligands, n", "about": "These values are gathered from the members' own records, and the series may have further members that aren't given here. A pair of members is compared in the methods that have both. The methods disagree on it if two put it in opposite orders, each by more than any stated margin, and it's otherwise too close to tell if one is within that margin. Signs are counted likewise. A percentage is null where the mean size is within the margin. Agreement between methods doesn't show that they're right.", "quantities": [{"quantity": "the vertical ionisation energy, in eV", "methods_and_checks": ["Single points in PySCF, in a triple-zeta basis with diffuse functions (quadruple zeta for CCSD(T)), on ωB97X-D3(BJ) structures, with a shared spin–orbit shift and, unless the value is vertical, zero-point energy. A member may never have been made. The check that follows covers only the members that are marked as within it. On 24 measured vertical ionisation energies of transition metals' compounds (d⁰ and d¹⁰ halides and oxides, metallocenes and two carbonyls), ωB97M-V is off by a mean of 0.22 eV (2.3%), which passes the limit of 5% that was set beforehand, as do its trends."], "members": [{"member": "RhO", "ωB97M-V": 8.67, "PBE0-D3(BJ)": 8.81, "r²SCAN-D4": 8.86, "B2GP-PLYP-D3(BJ)": 8.89, "CCSD(T)": 8.65}, {"member": "RhO2", "note": "The double hybrid lies 1.46 eV outside the other functionals' range for this value. Either side may be wrong, as where one determinant describes a species badly. In ωB97M-V, RhO2⁺ at the neutral's structure is a mixture of spins (⟨S²⟩ is 0.53, against 0.00 for a pure singlet), and no energy is corrected for that.", "ωB97M-V": 9.97, "PBE0-D3(BJ)": 9.96, "r²SCAN-D4": 9.85, "B2GP-PLYP-D3(BJ)": 11.43, "CCSD(T)": 10.26}, {"member": "RhO3", "note": "In ωB97M-V, RhO3⁺ at the neutral's structure is a mixture of spins (⟨S²⟩ is 2.78, against 2.00 for a pure triplet), and no energy is corrected for that. In ωB97M-V, RhO3 is a mixture of spins (⟨S²⟩ is 1.21, against 0.75 for a pure doublet), and no energy is corrected for that.", "ωB97M-V": 11.38, "PBE0-D3(BJ)": 11.27, "r²SCAN-D4": 11.23, "B2GP-PLYP-D3(BJ)": 11.47, "CCSD(T)": 11.53}], "agreement": {"margin": 0.05, "all methods": {"on_each_member's_sign": {"agree": 3, "disagree": 0}, "on_each_pair's_order": {"agree": 2, "disagree": 0, "too_close_to_tell": 1}}, "PBE0-D3(BJ) against ωB97M-V": {"on_each_member's_sign": {"agree": 3, "disagree": 0}, "on_each_pair's_order": {"agree": 3, "disagree": 0}, "mean_difference": 0.00667, "mean_absolute_difference_as_percent_of_the_mean_size": 0.9, "mean_absolute_difference_in_changes_between_members_as_percent_of_their_mean_size": 9.2}, "r²SCAN-D4 against ωB97M-V": {"on_each_member's_sign": {"agree": 3, "disagree": 0}, "on_each_pair's_order": {"agree": 3, "disagree": 0}, "mean_difference": -0.0267, "mean_absolute_difference_as_percent_of_the_mean_size": 1.5, "mean_absolute_difference_in_changes_between_members_as_percent_of_their_mean_size": 12.5}, "B2GP-PLYP-D3(BJ) against ωB97M-V": {"on_each_member's_sign": {"agree": 3, "disagree": 0}, "on_each_pair's_order": {"agree": 2, "disagree": 0, "too_close_to_tell": 1}, "mean_difference": 0.59, "mean_absolute_difference_as_percent_of_the_mean_size": 5.9, "mean_absolute_difference_in_changes_between_members_as_percent_of_their_mean_size": 50.6}, "CCSD(T) against ωB97M-V": {"on_each_member's_sign": {"agree": 3, "disagree": 0}, "on_each_pair's_order": {"agree": 3, "disagree": 0}, "mean_difference": 0.14, "mean_absolute_difference_as_percent_of_the_mean_size": 1.5, "mean_absolute_difference_in_changes_between_members_as_percent_of_their_mean_size": 11.4}}}, {"quantity": "the adiabatic ionisation energy, in eV", "methods_and_checks": ["Single points in PySCF, in a triple-zeta basis with diffuse functions (quadruple zeta for CCSD(T)), on ωB97X-D3(BJ) structures, with a shared spin–orbit shift and, unless the value is vertical, zero-point energy. A member may never have been made. Each ion has the lowest form that any start reached. Other isomers weren't searched for, and may lie lower. The check that follows covers only the members that are marked as within it. On 23 measured adiabatic ionisation energies of transition metals' compounds (small oxides, carbonyls, Cp compounds and three monofluorides), ωB97M-V is off by a mean of 0.22 eV (2.9%), which passes the limit of 5% that was set beforehand, as do its trends."], "members": [{"member": "RhO", "ωB97M-V": 8.6, "PBE0-D3(BJ)": 8.74, "r²SCAN-D4": 8.84, "B2GP-PLYP-D3(BJ)": 8.68, "CCSD(T)": 8.64}, {"member": "RhO2", "note": "The double hybrid lies 1.40 eV outside the other functionals' range for this value. Either side may be wrong, as where one determinant describes a species badly. In ωB97M-V, RhO2⁺ is a mixture of spins (⟨S²⟩ is 0.52, against 0.00 for a pure singlet), and no energy is corrected for that.", "ωB97M-V": 9.96, "PBE0-D3(BJ)": 9.95, "r²SCAN-D4": 9.87, "B2GP-PLYP-D3(BJ)": 11.36, "CCSD(T)": 10.26}, {"member": "RhO3", "note": "In ωB97M-V, RhO3 is a mixture of spins (⟨S²⟩ is 1.21, against 0.75 for a pure doublet), and no energy is corrected for that. The singlet of RhO3⁺ lies too close to its triplet to be sure of its spin. Its own record has more doubts.", "ωB97M-V": 11.35, "PBE0-D3(BJ)": 11.25, "r²SCAN-D4": 11.2, "B2GP-PLYP-D3(BJ)": 11.43, "CCSD(T)": 11.51}], "agreement": {"margin": 0.05, "all methods": {"on_each_member's_sign": {"agree": 3, "disagree": 0}, "on_each_pair's_order": {"agree": 3, "disagree": 0}}, "PBE0-D3(BJ) against ωB97M-V": {"on_each_member's_sign": {"agree": 3, "disagree": 0}, "on_each_pair's_order": {"agree": 3, "disagree": 0}, "mean_difference": 0.01, "mean_absolute_difference_as_percent_of_the_mean_size": 0.8, "mean_absolute_difference_in_changes_between_members_as_percent_of_their_mean_size": 8.7}, "r²SCAN-D4 against ωB97M-V": {"on_each_member's_sign": {"agree": 3, "disagree": 0}, "on_each_pair's_order": {"agree": 3, "disagree": 0}, "mean_difference": 0.0, "mean_absolute_difference_as_percent_of_the_mean_size": 1.6, "mean_absolute_difference_in_changes_between_members_as_percent_of_their_mean_size": 14.2}, "B2GP-PLYP-D3(BJ) against ωB97M-V": {"on_each_member's_sign": {"agree": 3, "disagree": 0}, "on_each_pair's_order": {"agree": 3, "disagree": 0}, "mean_difference": 0.52, "mean_absolute_difference_as_percent_of_the_mean_size": 5.2, "mean_absolute_difference_in_changes_between_members_as_percent_of_their_mean_size": 48.0}, "CCSD(T) against ωB97M-V": {"on_each_member's_sign": {"agree": 3, "disagree": 0}, "on_each_pair's_order": {"agree": 3, "disagree": 0}, "mean_difference": 0.167, "mean_absolute_difference_as_percent_of_the_mean_size": 1.7, "mean_absolute_difference_in_changes_between_members_as_percent_of_their_mean_size": 9.5}}}, {"quantity": "the adiabatic electron affinity, in eV", "methods_and_checks": ["Single points in PySCF, in a triple-zeta basis with diffuse functions (quadruple zeta for CCSD(T)), on ωB97X-D3(BJ) structures, with a shared spin–orbit shift and, unless the value is vertical, zero-point energy. A member may never have been made. Each ion has the lowest form that any start reached. Other isomers weren't searched for, and may lie lower. The check that follows covers only the members that are marked as within it. On 36 measured adiabatic electron affinities of transition metals' compounds (mostly oxides and carbonyls, with only two halides), ωB97M-V is off by a mean of 0.20 eV (9.8%), which passes the limit of 12% that was set beforehand, as do its trends."], "members": [{"member": "RhO", "note": "It's within the check. ωB97M-V's adiabatic electron affinity is 0.38 eV (24%) below the measured value that our check had for this molecule. CCSD(T) is within 0.02 eV of it. ωB97M-V is 0.36 eV from CCSD(T) for this value, so the main value is unsure. Its own record has more doubts.", "ωB97M-V": 1.2, "PBE0-D3(BJ)": 1.31, "r²SCAN-D4": 1.53, "B2GP-PLYP-D3(BJ)": 1.45, "CCSD(T)": 1.56}, {"member": "RhO2", "note": "It's within the check.", "ωB97M-V": 2.73, "PBE0-D3(BJ)": 2.57, "r²SCAN-D4": 2.53, "B2GP-PLYP-D3(BJ)": 2.45, "CCSD(T)": 2.7}, {"member": "RhO3", "note": "It's within the check. The double hybrid lies 1.04 eV outside the other functionals' range for this value. Either side may be wrong, as where one determinant describes a species badly. In ωB97M-V, RhO3 is a mixture of spins (⟨S²⟩ is 1.21, against 0.75 for a pure doublet), and no energy is corrected for that.", "ωB97M-V": 3.79, "PBE0-D3(BJ)": 3.71, "r²SCAN-D4": 3.57, "B2GP-PLYP-D3(BJ)": 4.83, "CCSD(T)": 3.8}], "agreement": {"margin": 0.05, "all methods": {"on_each_member's_sign": {"agree": 3, "disagree": 0}, "on_each_pair's_order": {"agree": 3, "disagree": 0}}, "PBE0-D3(BJ) against ωB97M-V": {"on_each_member's_sign": {"agree": 3, "disagree": 0}, "on_each_pair's_order": {"agree": 3, "disagree": 0}, "mean_difference": -0.0433, "mean_absolute_difference_as_percent_of_the_mean_size": 4.5, "mean_absolute_difference_in_changes_between_members_as_percent_of_their_mean_size": 10.4}, "r²SCAN-D4 against ωB97M-V": {"on_each_member's_sign": {"agree": 3, "disagree": 0}, "on_each_pair's_order": {"agree": 3, "disagree": 0}, "mean_difference": -0.03, "mean_absolute_difference_as_percent_of_the_mean_size": 9.7, "mean_absolute_difference_in_changes_between_members_as_percent_of_their_mean_size": 21.2}, "B2GP-PLYP-D3(BJ) against ωB97M-V": {"on_each_member's_sign": {"agree": 3, "disagree": 0}, "on_each_pair's_order": {"agree": 3, "disagree": 0}, "mean_difference": 0.337, "mean_absolute_difference_as_percent_of_the_mean_size": 20.3, "mean_absolute_difference_in_changes_between_members_as_percent_of_their_mean_size": 51.0}, "CCSD(T) against ωB97M-V": {"on_each_member's_sign": {"agree": 3, "disagree": 0}, "on_each_pair's_order": {"agree": 3, "disagree": 0}, "mean_difference": 0.113, "mean_absolute_difference_as_percent_of_the_mean_size": 5.2, "mean_absolute_difference_in_changes_between_members_as_percent_of_their_mean_size": 15.1}}}, {"quantity": "the peak of the total cross section for ionisation by electrons, in Å²", "methods_and_checks": ["The binary-encounter-Bethe (BEB) model, on PySCF's Hartree–Fock orbitals with its threshold moved to DFT's ionisation energy, or on G₀W₀'s levels from ωB97X-D3(BJ). Both have core potentials beyond Ne. On 1 measured peak cross section of a transition metal's compound, BEB on Hartree–Fock's levels is off by 0.30 Å² (2.0%), but that is too few to judge."], "members": [{"member": "RhO", "BEB on Hartree–Fock's levels": 7.37, "BEB on G₀W₀'s levels": 8.58}, {"member": "RhO2", "BEB on Hartree–Fock's levels": 6.76, "BEB on G₀W₀'s levels": 8.14}, {"member": "RhO3", "note": "In ωB97M-V, RhO3 is a mixture of spins (⟨S²⟩ is 1.21, against 0.75 for a pure doublet), and no energy is corrected for that.", "BEB on Hartree–Fock's levels": 7.49, "BEB on G₀W₀'s levels": 9.15}], "agreement": {"BEB on G₀W₀'s levels against BEB on Hartree–Fock's levels": {"on_each_member's_sign": {"agree": 3, "disagree": 0}, "on_each_pair's_order": {"agree": 3, "disagree": 0}, "mean_difference": 1.42, "mean_absolute_difference_as_percent_of_the_mean_size": 19.7, "mean_absolute_difference_in_changes_between_members_as_percent_of_their_mean_size": 61.6}}}, {"quantity": "the mean static electronic polarisability, in Å³", "methods_and_checks": ["ωB97M-V without its VV10 term, in PySCF, with all electrons in x2c-TZVPPall and diffuse functions. The polarisability is the electronic part alone, from the dipole in small static fields. The check that follows covers only the members that are marked as within it. On 16 measured polarisabilities (of hydrides, halides, three metallocenes and OsO4), ωB97M-V is off by a mean of 0.31 Å³ (3.6%), which passes the limit of 6% that was set beforehand, as do its trends."], "members": [{"member": "RhO", "ωB97M-V": 5.6}, {"member": "RhO2", "ωB97M-V": 6.02}, {"member": "RhO3", "note": "In ωB97M-V, RhO3 is a mixture of spins (⟨S²⟩ is 1.21, against 0.75 for a pure doublet), and no energy is corrected for that.", "ωB97M-V": 6.89}]}]}